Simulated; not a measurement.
{"formula": "Ba5Mg3", "space_group": "P4/mmm", "property": "plasma frequency and Fermi velocity", "method": {"name": "r²SCAN", "program": "The DFT code and BoltzTraP2 26.3.1", "known_error": "In our tests on 28 metals, its plasma frequencies missed the measured ones by 13% in the median and were mostly too high, most of all in the magnets Fe and FeSn, at 1.7 and 2.6 times the measured."}, "notes": ["BoltzTraP2 interpolated the bands from 387 irreducible k-points. The sums over the Fermi surface are at 300 K, without spin–orbit coupling. The plasma frequency is Drude's, unscreened. All electrons are taken to have one mean free path λ, which isn't calculated. Correlations that make electrons heavier are left out.", "These are the figures of the magnetic order that is given, and can change much with that order."], "caution": "The crystal's structure or ground state is in some doubt; see the notes after the results.", "structure": {"cell": {"a": 4.388, "c": 20.253}, "sites": [["Ba", "1a", 0, 0, 0], ["Ba", "2g", 0, 0, 0.2146], ["Ba", "2h", 0.5, 0.5, 0.3943], ["Mg", "1b", 0, 0, 0.5], ["Mg", "2h", 0.5, 0.5, 0.1079]], "relaxed_in": "r²SCAN", "starting_structure": "a calculated one from the Alexandria database"}, "values": {"plasma_frequency_eV": 2.6, "rms_fermi_velocity_1e5_m_per_s": 3.81, "resistivity_times_mean_free_path_1e-16_ohm_m2": 29.7, "lowest_plasma_frequency_eV": 1.2, "highest_plasma_frequency_eV": 3.07, "resistivity_times_mean_free_path_along_best_axis_1e-16_ohm_m2": 21.7, "resistivity_times_mean_free_path_along_worst_axis_1e-16_ohm_m2": 115, "spin_polarisation_of_current_percent": -5}, "ground_state": {"method": "r²SCAN", "program": "dft", "energy_above_hull_meV_per_atom": 8, "magnetic_order": "ferromagnetic", "kind_of_order_is_decided_in_this_method": false}, "notes_on_the_results": {"notes": ["The plasma frequency is 3.07 eV in the ab plane and 1.20 along c, with a root mean square of 2.60.", "The resistivity times λ is 21.7 × 10⁻¹⁶ Ω m² in the ab plane and 115 along c, with a harmonic mean of 29.7.", "The mean plasma frequency is 1.80 eV for the majority spin and 1.88 eV for the minority spin, which add in squares. In these sums the two spins have 0.45 and 0.42 states per eV and atom, with root-mean-square velocities of 3.65 and 3.97 × 10⁵ m/s. With one relaxation time, the current's spin polarisation is 5%, in favour of the minority spin.", "The remaining notes are on the crystal's structure and ground state.", "The magnetic order is undecided, since a rougher run with opposed spins, which are slight within the atomic spheres, ended near or below parallel spins and wasn't followed up. DFT often gives a metal weak moments that the real one lacks, so this one's may not be real."]}, "run_times": {"this_property": ["r²SCAN single point with band energies, 7 runs (8 atoms, 256 k-points, spin-polarised): from 29 s (bands at 40 k-points) to 59 s (bands at 320 k-points) on 16 vCPUs (AMD EPYC), summing to 5.1 min.", "BoltzTraP2, band interpolation and Boltzmann transport, 4 runs (8 atoms): from 4 s (14 bands, 40 irreducible k-points) to 6 s (15 bands, 387 irreducible k-points) on 4 vCPUs (AMD EPYC), summing to 19 s.", "Together these used 83 vCPU-minutes."]}}